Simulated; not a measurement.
{"material": "GaN with Mg on 25% of the cation sites and Mo on 8.33% of the cation sites, stress-free", "wanted": "its permittivity, stiffness and piezoelectric constants", "series": ["GaN with 3n Mg on cation sites and n Mo on cation sites, in a cell of 48 formula units, stress-free: the number n changes"], "method": "Plane-wave PAW DFT in our DFT code, at 0 K, in a neutral periodic cell of 48 formula units, Ga32Mg12Mo4N48, with a smooth cutoff centred at 570 eV (510 in HSE06). Structures were searched with the learned potential PET-MAD, and relaxed on the forces of r²SCAN+rVV10. The cations are in one fixed quasi-random arrangement. The cell's a and c are relaxed, and it keeps its hexagonal shape. Values in r²SCAN, PBEsol, LDA and HSE06 are each relaxed again in that functional, on its own lattice. Gaps are between the last filled and the first empty level on four k-points that include Γ, after a search for lower electronic states. Optical permittivities and Born charges are by perturbation theory, on k-points that our DFT code refines. The ions' harmonic response, the stiffness and the Berry phases are by finite differences on a shifted 2×2×2 k-mesh, and in HSE06 on those four points.", "definitions": "Permittivities are relative and at fixed strain, stiffnesses are at fixed field, and piezoelectric constants are the proper ones. All are those of one domain, with no part from moving walls, hopping defects or a change of phase. Axis 3 is c, from a cation to the anion that it bonds along c, and the tensors are averaged about it. d33f = e33/C33 and e31f = e31 − e33·C13/C33 are a clamped film's, kt² = e33²/(e33² + ε₀·ε33·C33), and the sound speed is the longitudinal one at open circuit. The effective polar frequency is that at which one vibration with all the Born charges' strength would give the ions' part of the permittivity. The shifts are means along axis 3, for a field or a strain along it, and linearity is tested only there. Coordinations are Hoppe's effective ones.", "known_errors": ["Mean errors of r²SCAN+rVV10 against measurements at room temperature, with marks that were set beforehand: undoped wurtzites' stiffness, 5% on 15 values (mark 10%); undoped wurtzites' piezoelectric constants, 17% on 6 values (mark 20%); undoped wurtzites' static permittivity, 8% on 5 values (mark 15%); d33 in wurtzite alloys other than AlScN, 57% on 4 values (mark 30%), which misses; their gain in d33, 37% on 6 changes with doping (mark 50%); wurtzites' optical permittivity, 12% on 11 values (mark 10%) and 37% on 5 changes with doping (mark 50%), which misses.", "For GaN alone, the sizes were off by these amounts: static permittivity +0 to +1% (2 values); stiffness −2 to +5% (5 values); optical permittivity +1% (1 value).", "Most alloys' measured values are films' or resonators', and laboratories differ by up to about half, so that error may not all be the method's. Strained films, GaN's piezoelectric constants and hosts other than AlN, GaN and ZnO weren't checked against measurements.", "Against denser k-meshes, in three alloys, the semilocal permittivities, stiffnesses and e33 moved by 0.2% at most, and the shears' e by under 2%.", "In 8 polar cells VASP, along our DFT code's patterns of shifts, differed on average by 12.6% in the ions' part of ε33, 1.2% in e33 and 0.3% in C33.", "In 12 nitride alloys, the standard deviation between two or three quasi-random arrangements was 0 to 8% in e33, 1 to 12% in d33f and 0 to 5% in ε33."], "doubts": ["Some of these results are doubtful; see the notes after them."], "phases": {"wurtzite": {"static_permittivity_33": {"r²SCAN+rVV10": 13.27, "r²SCAN": 13.38, "HSE06": 12.89}, "static_permittivity_11": {"r²SCAN+rVV10": 11.96, "r²SCAN": 12.08, "HSE06": 11.64}, "optical_permittivity_33": {"r²SCAN+rVV10": 6.42, "r²SCAN": 6.34, "HSE06": 5.59}, "optical_permittivity_11": {"r²SCAN+rVV10": 6.26, "r²SCAN": 6.18, "HSE06": 5.42}, "e33_C_per_m2": {"r²SCAN+rVV10": 1.06, "r²SCAN": 0.97, "HSE06": 0.93}, "e31_C_per_m2": {"r²SCAN+rVV10": -0.36, "r²SCAN": -0.32, "HSE06": -0.3}, "e15_C_per_m2": {"r²SCAN+rVV10": -0.26, "r²SCAN": -0.22, "HSE06": -0.21}, "d33_pm_per_V": {"r²SCAN+rVV10": 5.4, "r²SCAN": 4.9, "HSE06": 4.6}, "d31_pm_per_V": {"r²SCAN+rVV10": -2.2, "r²SCAN": -2.0, "HSE06": -1.9}, "d15_pm_per_V": {"r²SCAN+rVV10": -3.5, "r²SCAN": -3.0, "HSE06": -2.7}, "d33f_pm_per_V": {"r²SCAN+rVV10": 3.87, "r²SCAN": 3.57, "HSE06": 3.4}, "e31f_C_per_m2": {"r²SCAN+rVV10": -0.72, "r²SCAN": -0.64, "HSE06": -0.6}, "thickness_coupling_kt2_percent": {"r²SCAN+rVV10": 3.4, "r²SCAN": 2.8, "HSE06": 2.7}, "C33_GPa": {"r²SCAN+rVV10": 275, "r²SCAN": 272, "HSE06": 274}, "C11_GPa": {"r²SCAN+rVV10": 273, "r²SCAN": 269, "HSE06": 268}, "C12_GPa": {"r²SCAN+rVV10": 114, "r²SCAN": 109, "HSE06": 106}, "C13_GPa": {"r²SCAN+rVV10": 94, "r²SCAN": 90, "HSE06": 89}, "C44_GPa": {"r²SCAN+rVV10": 74, "r²SCAN": 74, "HSE06": 76}, "sound_speed_along_c_km_per_s": {"r²SCAN+rVV10": 7.4, "r²SCAN": 7.37, "HSE06": 7.38}, "gap_eV": {"r²SCAN+rVV10": 0.43, "r²SCAN": 0.47, "PBEsol": 0.3, "LDA": 0.22, "HSE06": 1.39}, "lattice_constants_A": {"r²SCAN+rVV10": [3.25, 5.209], "r²SCAN": [3.257, 5.222], "PBEsol": [3.255, 5.221], "LDA": [3.224, 5.172], "HSE06": [3.258, 5.217]}, "no_value": {"PBEsol": "Its gap is under 0.3 eV, so no response was calculated.", "LDA": "Its gap is under 0.3 eV, so no response was calculated."}, "what_explains_them_in_r²SCAN+rVV10": {"c_over_a": 1.603, "mean_u": 0.3792, "least_and_most_buckling_of_a_column_A": [0.48, 0.73], "volume_per_cation_site_A3": 23.82, "density_g_per_cm3": 5.198, "by_element": {"Ga": {"coordination": 3.8, "bond_A": 1.942, "bader_charge_e": 1.64, "born_charge_11_33_e": [2.72, 2.84], "shift_against_N_pm_per_MV_per_cm": 0.33, "shift_against_N_pm_per_percent_of_strain": 0.83}, "Mo": {"coordination": 3.9, "bond_A": 1.866, "bader_charge_e": 2.24, "born_charge_11_33_e": [3.39, 4.09], "shift_against_N_pm_per_MV_per_cm": 0.13, "shift_against_N_pm_per_percent_of_strain": 1.14}, "Mg": {"coordination": 3.8, "bond_A": 2.051, "bader_charge_e": 1.7, "born_charge_11_33_e": [1.93, 2.06], "shift_against_N_pm_per_MV_per_cm": 0.32, "shift_against_N_pm_per_percent_of_strain": 1.53}, "N": {"coordination": 3.7, "bond_A": 1.957, "bader_charge_e": -1.71, "born_charge_11_33_e": [-2.58, -2.75]}}, "largest_shear_stress_that_the_held_shape_leaves_GPa": 0.2, "effective_polar_frequency_11_33_per_cm": [481, 466], "ions'_part_of_the_permittivity_33": {"linear": 6.86, "between fields of ±1 MV/cm": 6.86}, "with_the_ions_clamped": {"e33_C_per_m2": -0.79, "C33_GPa": 395}, "ions'_part_of_e33_C_per_m2": {"linear": 1.85, "between strains of ±0.5%": 1.85}}}}, "changes": {"from": "GaN, stress-free", "the wurtzite phase's static permittivity along c": {"r²SCAN+rVV10": 2.73, "r²SCAN": 2.75, "HSE06": 2.61, "methods_agree_on_the_sign": "yes"}, "the wurtzite phase's e33, in C/m²": {"r²SCAN+rVV10": 0.27, "r²SCAN": 0.24, "HSE06": 0.16, "methods_agree_on_the_sign": "yes"}, "the wurtzite phase's d33 with its plane clamped, in pm/V": {"r²SCAN+rVV10": 1.91, "r²SCAN": 1.75, "HSE06": 1.48, "methods_agree_on_the_sign": "yes"}, "the wurtzite phase's thickness coupling kt², in %": {"r²SCAN+rVV10": 1.8, "r²SCAN": 1.4, "HSE06": 1.1, "methods_agree_on_the_sign": "yes"}, "the wurtzite phase's C33, in GPa": {"r²SCAN+rVV10": -129, "r²SCAN": -127, "HSE06": -127, "methods_agree_on_the_sign": "yes"}}, "r²SCAN+rVV10_structure_of_the_wurtzite_phase": {"cell_A": [[9.749, 0.0, 0.0], [0.0, 11.257, 0.0], [0.0, 0.0, 10.418]], "fractional_positions": {"Ga": "0.0069 0.0035 0.0046; 0.1590 0.2517 0.9984; 0.9908 0.1616 0.2534; 0.0002 0.9989 0.4984; 0.1635 0.2438 0.4940; 0.9922 0.1625 0.7531; 0.1599 0.4182 0.7569; 0.0019 0.6843 0.2566; 0.1655 0.9162 0.2559; 0.9901 0.5038 0.5012; 0.0027 0.6716 0.7566; 0.1462 0.9070 0.7576; 0.3389 0.1615 0.2570; 0.5082 0.4125 0.2522; 0.5051 0.2499 0.4831; 0.3238 0.5081 0.9974; 0.4997 0.7352 0.0063; 0.4919 0.9111 0.2539; 0.5026 0.7483 0.4986; 0.5115 0.9133 0.7453; 0.8354 0.2530 0.0052; 0.6683 0.1709 0.2511; 0.6690 0.9961 0.4945; 0.8327 0.2528 0.4996; 0.6795 0.1608 0.7472; 0.8378 0.4155 0.7545; 0.6738 0.5066 0.0027; 0.8433 0.9099 0.2536; 0.6694 0.5035 0.4911; 0.8328 0.7469 0.4982; 0.6675 0.6776 0.7533; 0.8343 0.9144 0.7408", "Mo": "0.1658 0.4127 0.2504; 0.3315 0.1658 0.7466; 0.5020 0.4162 0.7481; 0.6699 0.0002 0.9993", "Mg": "0.9976 0.5023 0.9940; 0.1617 0.7500 0.0008; 0.1670 0.7529 0.4955; 0.3303 0.9916 0.0041; 0.5002 0.2523 0.0037; 0.3340 0.9965 0.4896; 0.3342 0.6758 0.2552; 0.3393 0.5032 0.4920; 0.3316 0.6759 0.7440; 0.8279 0.4181 0.2517; 0.8367 0.7457 0.0018; 0.6651 0.6700 0.2511", "N": "0.9987 0.0034 0.1891; 0.1643 0.2481 0.1894; 0.9960 0.1690 0.4409; 0.1572 0.4114 0.4312; 0.9948 0.0039 0.6888; 0.1661 0.2450 0.6894; 0.9976 0.1700 0.9396; 0.1735 0.4101 0.9393; 0.0198 0.4952 0.1968; 0.1618 0.7568 0.1970; 0.9917 0.6604 0.4398; 0.1571 0.9266 0.4382; 0.0014 0.4962 0.6895; 0.1572 0.7557 0.6907; 0.9976 0.6641 0.9332; 0.1575 0.9254 0.9355; 0.3331 0.0034 0.1985; 0.4991 0.2463 0.1970; 0.3342 0.1763 0.4452; 0.5113 0.4122 0.4403; 0.3410 0.0107 0.7024; 0.5038 0.2458 0.6953; 0.3255 0.1700 0.9209; 0.4967 0.4216 0.9227; 0.3275 0.4832 0.1903; 0.5012 0.7604 0.1828; 0.3429 0.6703 0.4486; 0.5114 0.9151 0.4374; 0.3404 0.4805 0.6958; 0.5091 0.7574 0.6886; 0.3388 0.6629 0.9416; 0.5182 0.9202 0.9363; 0.6701 0.0024 0.1790; 0.8328 0.2439 0.1885; 0.6704 0.1639 0.4398; 0.8316 0.4151 0.4497; 0.6697 0.0022 0.6859; 0.8338 0.2509 0.6904; 0.6713 0.1594 0.9368; 0.8226 0.4096 0.9379; 0.6560 0.4966 0.1820; 0.8382 0.7541 0.1947; 0.6691 0.6654 0.4500; 0.8344 0.9177 0.4405; 0.6605 0.4980 0.6942; 0.8335 0.7511 0.6892; 0.6620 0.6632 0.9353; 0.8279 0.9313 0.9358"}}, "notes_on_the_results": {"doubts": ["In r²SCAN+rVV10 and r²SCAN the wurtzite phase's gap is under 0.6 eV, where a functional's error in the gap can weigh heavily on the responses."]}, "run_times": ["one phase's search with PET-MAD, and its r²SCAN+rVV10 relaxations in our DFT code, 2 runs (96 atoms): 162 to 229 s each on 8 vCPUs (AMD EPYC, Intel Xeon).", "r²SCAN+rVV10 relaxations and responses to fields and strains, for 1 phase, in our DFT code (96 atoms): 5,991 s on 16 vCPUs (Intel Xeon).", "the phases relaxed again in r²SCAN, in our DFT code, with steps from PET-MAD (96 atoms): 91 s on 8 vCPUs (Intel Xeon).", "r²SCAN relaxations and responses to fields and strains, for 1 phase, in our DFT code (96 atoms): 8,724 s on 16 vCPUs (Intel Xeon).", "the phases relaxed again in PBEsol, in our DFT code, with steps from PET-MAD (96 atoms): 54 s on 8 vCPUs (Intel Xeon).", "PBEsol relaxations and responses to fields and strains, for 1 phase, in our DFT code (96 atoms): 145 s on 16 vCPUs (Intel Xeon).", "the phases relaxed again in LDA, in our DFT code, with steps from PET-MAD (96 atoms): 177 s on 8 vCPUs (Intel Xeon).", "LDA relaxations and responses to fields and strains, for 1 phase, in our DFT code (96 atoms): 76 s on 16 vCPUs (Intel Xeon).", "HSE06 relaxations and responses to fields and strains, for 1 phase, in our DFT code (96 atoms): 13,068 s on 16 vCPUs (Intel Xeon)."]}